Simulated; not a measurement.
{"formula": "BaGeTeO6", "space_group": "P312", "property": "point defect", "of": {"defect": "Sb on Ge's site"}, "method": {"name": "HSE06 supercell at one k-point, with the atoms held where r²SCAN left them after a search in PBEsol, and corrected for its size", "program": "VASP 6.6.1, with our DFT code for the band gap and the permittivities, and pydefect 0.10.1 for the correction"}, "notes": ["Charges from +1 to −1 were calculated, in a supercell of 72 atoms whose images lie 10.2 Å apart. There, at one mean-value k-point, away from Γ, VASP relaxed ten defect structures with PBEsol, and then, with r²SCAN, the best at each charge that the defect held. A relaxation stops, often at its first step in the second functional, once it is predicted to gain under 4 meV more in the first or 8 meV in the second, and that gain is counted. One that runs out of steps may have up to 50 meV left. The size correction (after Kumagai and Oba) uses a static permittivity of 7.8 to 10.6 by axis.", "VASP then ran HSE06 on three of the defect's structures and on the perfect cell, with the atoms held. Those are the states that were stable in r²SCAN or might become so, and the hybrid hasn't tested any other charge. The valence-band top is the perfect cell's highest level, moved by r²SCAN's step from its k-point to the true top, and the gap of 5.0 eV is HSE06's by our DFT code. These values leave out spin–orbit coupling, which hardly changes the ground state's gap.", "Only the nearest neighbours are listed, so longer bonds may be left out.", "The remaining notes are on the crystal's structure and ground state.", "The gap in r²SCAN is typically 20 to 30% too narrow, by our tests."], "caution": "Some of these results are doubtful; see the notes after them.", "values": {"host_band_gap_eV": 5.03, "stable_charges": null, "transition_levels": [{"charges": "+1/-1", "above_valence_band_eV": null, "below_conduction_band_eV": null}]}, "structure": {"cell": {"a": 5.11, "c": 5.848}, "sites": [["Ba", "1a", 0, 0, 0], ["Ge", "1d", "1/3", "2/3", 0.5], ["Te", "1f", "2/3", "1/3", 0.5], ["O", "6l", 0.0039, 0.3885, 0.6856]], "relaxed_in": "r²SCAN", "starting_structure": "a calculated one, made by putting other elements into a structure from the Materials Project or the Crystallography Open Database and relaxing it with the learned potential PET-OMat"}, "ground_state": {"method": "r²SCAN", "program": "our DFT code", "energy_above_hull_meV_per_atom": 0, "magnetic_order": "none"}, "notes_on_the_results": {"notes": ["As the Fermi level rises through the gap, the defect's charge seems to go from +1 to −1. (+1/−1) isn't settled: at a charge of 0, the study in r²SCAN, with self-interaction taken out, traps its electron, and the hybrid binds it less than that study does, and by under 0.6 eV if at all, on a structure from that study. Whatever that state's energy, the charges +1 and −1 cross 4.47 eV above the valence-band top and 0.56 eV below the conduction-band bottom, so the donor level is at least that deep. The charge of −1 may not be stable at all, since the state at a charge of 0 may lie lower.", "Counting from the valence-band top, the study from r²SCAN's energies, in the same gap, has (+1/0) at 3.80 eV. That study's energy at a charge of 0 isn't plain r²SCAN's, whose self-interaction tends to spread a carrier. The trapped electron's energy is taken from its orbital, as calculated in the same structure without that carrier. Not all of that study's levels are settled.", "At a charge of +1, it has 6 O at 1.98 Å, where Ge had 6 O at 1.91 Å. At a charge of −1, it has 6 O at 1.93 to 2.03 Å, where Ge had 6 O at 1.91 Å.", "With self-interaction taken out, the study in r²SCAN traps an electron 1.22 eV from the conduction-band bottom, at a charge of 0. Methods can differ by half an eV or more on such a carrier, even on one structure.", "These further numbers aren't settled. A state at a charge of 0 isn't counted, since a carrier is bound less than in r²SCAN with its self-interaction taken out. If it is counted, then by HSE06's own states, at +1, 0 and −1, the metastable (+1/0) lies 0.47 eV below the conduction-band bottom.", "No starting structure put a second electron into the first one's distortion, so a state with two may lie lower than any here, which would deepen its level or add one.", "HSE06 often makes so wide a gap too narrow, by a few tenths of an eV or, in the widest, by over 2 eV, so levels may lie further from one edge or both than is given, and one just inside the true gap may be missed.", "Another form of this crystal is 3 meV per atom lower, so this one may be unstable to a distortion that this supercell can't hold."], "on_the_method": {"known_error": "Twenty donors' levels were 0.13 eV from measured ones on average, but the eight deeper than 0.1 eV were 0.3 off and the worst 1.2."}}, "run_times": {"this_property": ["Our DFT code, r²SCAN single point (9 atoms, 81 k-points): 8 s on 4 vCPUs (Intel Xeon).", "Our DFT code, HSE06 single point with band energies (9 atoms, 4×4×4 k-mesh, bands at 1 k-point): 23 s on 16 vCPUs (AMD EPYC).", "Our DFT code, r²SCAN single point with band energies (9 atoms, 180 k-points, bands at 4 k-points): 15 s on 4 vCPUs (AMD EPYC).", "Our DFT code, r²SCAN DFPT Γ-point phonons, permittivity and Born charges with their ground state (9 atoms, 81 k-points, further k-points of its own for the field's response): 20 s on 16 vCPUs (AMD EPYC).", "pydefect, finite-size charge corrections, 16 runs: 1 to 3 s each on 4 vCPUs, summing to 41 s.", "Its runs, timed or not, include those on the perfect crystal, and the semilocal search for the defect's structures."]}}